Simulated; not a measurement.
{"formula": "Co15O28", "space_group": "P-1", "property": "relaxed structure and formation energy", "method": {"name": "r²SCAN+U (U = 2.3 eV on Co)", "program": "dft", "known_error": "On oxides and halides with a U in our tests, it missed measured formation enthalpies by 0.03 eV per atom and volumes by 1% on average. Its competing phases and elements may have used any of our builds. Put on one zero, their energies agreed within 0.13 meV per atom in nine of ten, but about one magnetic run in fifty ended in another state."}, "notes": ["A learned potential took the relaxation's first steps, and DFT finished it. No distortion of lower symmetry was looked for, except any that an order of spins or orbitals brings, so the crystal may be unstable against one.", "The hull is built from a list of measured and predicted phases of these elements, in the same method. Most of those were relaxed by a learned potential and then loosely by DFT, which in a few left the potential's cell as it was.", "The energies of the metals with a U, and of O₂, F₂ and Cl₂, each have a shift that is fitted to measured formation enthalpies.", "A label such as Co1 counts that element's sites, in the structure's order.", "The formation energy is relative to Co's fitted energy and O₂'s fitted energy.", "Our list of phases has no other structure of this formula, so none was compared.", "The relaxed crystal is itself among the listed phases, one from the Materials Project.", "In our tests on oxides, the gap in r²SCAN with a U missed measured ones by 0.5 eV on average, and was about as often too wide as too narrow.", "r²SCAN+U can choose the wrong magnetic order, or give one to a crystal that really has none."], "caution": "Some of these results are doubtful; see the notes after them.", "structure": {"cell": {"a": 7.39, "b": 8.167, "c": 8.44, "alpha": 104.95, "beta": 104.64, "gamma": 104.3}, "sites": [["Co", "1a", 0, 0, 0], ["Co", "1c", 0, 0.5, 0], ["Co", "1f", 0.5, 0, 0.5], ["Co", "2i", 0.0829, 0.7233, 0.7841], ["Co", "2i", 0.1419, 0.4275, 0.5703], ["Co", "2i", 0.2123, 0.1411, 0.3556], ["Co", "2i", 0.2958, 0.8648, 0.1409], ["Co", "2i", 0.3651, 0.5762, 0.9266], ["Co", "2i", 0.4263, 0.2868, 0.7141], ["O", "2i", 0.0271, 0.7704, 0.9944], ["O", "2i", 0.0532, 0.9451, 0.7923], ["O", "2i", 0.091, 0.496, 0.7867], ["O", "2i", 0.1247, 0.6539, 0.5736], ["O", "2i", 0.1629, 0.2032, 0.5662], ["O", "2i", 0.185, 0.3638, 0.3597], ["O", "2i", 0.2383, 0.9176, 0.3489], ["O", "2i", 0.2634, 0.0853, 0.1454], ["O", "2i", 0.2993, 0.6335, 0.1337], ["O", "2i", 0.343, 0.8047, 0.9319], ["O", "2i", 0.3758, 0.3461, 0.919], ["O", "2i", 0.405, 0.5077, 0.7117], ["O", "2i", 0.4465, 0.0597, 0.7091], ["O", "2i", 0.4744, 0.223, 0.5015]], "relaxed_in": "r²SCAN+U (U = 2.3 eV on Co)", "before_relaxation": {"source": "a calculated one from the Materials Project", "space_group": "P-1", "cell": {"a": 7.627, "b": 8.145, "c": 8.622, "alpha": 104.91, "beta": 105.97, "gamma": 103.25}, "sites": [["Co", "1a", 0, 0, 0], ["Co", "1c", 0, 0.5, 0], ["Co", "1f", 0.5, 0, 0.5], ["Co", "2i", 0.0807, 0.7196, 0.7848], ["Co", "2i", 0.1413, 0.427, 0.5718], ["Co", "2i", 0.2138, 0.1424, 0.3562], ["Co", "2i", 0.2936, 0.8614, 0.1406], ["Co", "2i", 0.3637, 0.5745, 0.9272], ["Co", "2i", 0.4288, 0.289, 0.7152], ["O", "2i", 0.0282, 0.7634, 0.9934], ["O", "2i", 0.0477, 0.9425, 0.7937], ["O", "2i", 0.095, 0.4915, 0.7888], ["O", "2i", 0.1198, 0.6552, 0.5761], ["O", "2i", 0.1698, 0.2025, 0.5662], ["O", "2i", 0.1825, 0.3678, 0.3634], ["O", "2i", 0.2418, 0.916, 0.3484], ["O", "2i", 0.2581, 0.0829, 0.1456], ["O", "2i", 0.3001, 0.6271, 0.1305], ["O", "2i", 0.3369, 0.8034, 0.9335], ["O", "2i", 0.3816, 0.3451, 0.919], ["O", "2i", 0.4017, 0.5111, 0.7157], ["O", "2i", 0.4529, 0.0599, 0.7087], ["O", "2i", 0.4715, 0.2253, 0.503]]}}, "values": {"formation_energy_eV_per_atom": -0.885, "energy_above_hull_meV_per_atom": 181, "band_gap_eV": 1.15, "density_g_per_cm3": 4.93, "volume_Å3_per_atom": 10.44, "magnetic_order": "antiferromagnetic", "kind_of_order_is_decided_in_this_method": true, "net_moment_μB_per_formula_unit": 0.0, "dimensions_of_bonding": 3, "is_polar": false, "nearest_neighbours_Å": {"Co–O": 1.83}, "neighbours": {"Co1, Co3, Co4, Co5, Co6, Co7, Co8 and Co9": "6 O at 1.83 to 1.95 Å [CoO₆ octahedron, angles 82 to 101°]", "Co2": "6 O (4 at 2.07 and 2 at 2.18 Å) [CoO₆ octahedron, angles 78 to 102°]", "O1": "4 Co (2 at 1.89, 1 at 1.92 and 1 at 2.18 Å)", "O2, O4, O5, O6, O7, O8, O10, O11, O12, O13 and O14": "3 Co at 1.83 to 1.90 Å", "O3 and O9": "4 Co at 1.88 to 2.07 Å"}, "shortest_distances_of_other_pairs_Å": {"Co–Co": 2.78}, "lowest_mixture_of_other_formulas": [{"formula": "Co3O4", "space_group": "Fd-3m", "share_of_atoms": 0.814, "formation_energy_eV_per_atom": -1.309, "structure_is_from": "the Materials Project"}, {"formula": "O2", "share_of_atoms": 0.186}], "energy_above_that_mixture_meV_per_atom": 181}, "notes_on_the_results": {"notes": ["Through its 6 O, each Co shares edges with 6 to 7 Co, and corners with 0 to 6 Co (Co–O–Co 165 to 168°).", "Occupations of the d shells' natural orbitals, out of 1 for each spin, with U = 2.3 eV on Co: Co1, majority 1.00 × 2, 0.99, 0.58, 0.57 and minority 0.99 × 2, 0.49, 0.31, 0.16; Co2, majority 1.00 × 2, 0.99, 0.97 × 2 and minority 0.99 × 2, 0.14, 0.09, 0.04; Co3, majority 1.00, 0.99 × 2, 0.56, 0.55 and minority 0.99 × 2, 0.43, 0.41, 0.14; Co4, majority 0.99 × 3, 0.56, 0.54 and minority 0.99 × 2, 0.44, 0.41, 0.16. Other sites are left out.", "The electrons with a U may settle in several states, and this is the lowest that a search found in this cell.", "Whether the band gap is direct is left open, since the calculated cell, of 86 atoms, is nearly 28 copies of a smaller one, whose bands it folds together."]}, "run_times": {"relaxation_and_ground_state": ["The learned potential PET-OMat, first guess at the structure, which DFT may not use (43 atoms): 21 s on 4 vCPUs (AMD EPYC).", "r²SCAN+U single point, 90 runs: from 22 s (43 atoms, 48 k-points, spin-polarised, light settings) to 8.6 min (43 atoms, 3×3×3 k-mesh, spin-polarised) on 16 vCPUs, summing to 3.0 h.", "r²SCAN+U search for the lowest filling of the orbitals, 3 runs (spin-polarised, light settings): from 2.6 min (86 atoms, 4 k-points) to 50 min (43 atoms, 8 k-points) on 16 vCPUs (Intel Xeon), summing to 91 min.", "r²SCAN+U single point, 4 runs (43 atoms, 3×3×3 k-mesh, spin-polarised): 6.8 to 29 min each on 16 vCPUs (Intel Xeon), summing to 87 min.", "r²SCAN+U single point (43 atoms, 80 k-points, spin-polarised, light settings): 25 min on 32 vCPUs (Intel Xeon).", "r²SCAN+U relaxation, 5 runs (spin-polarised): from 75 s (43 atoms, 3×3×3 k-mesh, 6 steps) to 11 min (43 atoms, 48 k-points, 13 steps) on 16 vCPUs, summing to 19 min.", "r²SCAN+U single point, with its SCF unconverged (43 atoms, 80 k-points, spin-polarised, light settings): 19 min on 16 vCPUs (AMD EPYC).", "r²SCAN+U single point with band energies, 2 runs (86 atoms, 48 k-points, spin-polarised): 8.1 min (bands at 53 k-points) and 10 min (bands at 96 k-points) on 16 vCPUs (Intel Xeon).", "Together these used 125 vCPU-hours."]}}